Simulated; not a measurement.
{"formula": "InGa2As3", "space_group": "Cc", "property": "point defect", "of": {"defect": "Sn on In's site"}, "method": {"name": "HSE06 supercell at one k-point, with the atoms held where r²SCAN+rVV10 left them after a search in PBEsol, and corrected for its size", "program": "VASP 6.6.1, with our DFT code for the band gap and the permittivities, and pydefect 0.10.1 for the correction", "known_error": "Twenty donors' levels were 0.13 eV from measured ones on average, but the eight deeper than 0.1 eV were 0.3 off and the worst 1.2."}, "notes": ["Charges from +1 to −1 were calculated, in a supercell of 48 atoms whose images lie 10.8 Å apart. There, at one mean-value k-point, away from Γ, VASP relaxed nine defect structures with PBEsol, and then, with r²SCAN+rVV10, the best at each charge that the defect held. A relaxation stops, often at its first step in the second functional, once it is predicted to gain under 4 meV more in the first or 8 meV in the second, and that gain is counted. One that runs out of steps may have up to 50 meV left. The size correction (after Kumagai and Oba) uses a static permittivity of 14.3 to 14.4 by axis.", "Only the nearest neighbours are listed, so longer bonds may be left out.", "A shallow level's depth isn't the hybrid's own, since the model takes its mass and permittivity from the study in r²SCAN."], "caution": "The crystal's structure or ground state is in some doubt; see the notes after the results.", "values": {"host_band_gap_eV": 1.01, "stable_charges": [1, 0], "transition_levels": [{"charges": "+1/0", "above_valence_band_eV": 1.01, "below_conduction_band_eV": 0.0, "kind": "shallow donor"}]}, "structure": {"cell": {"a": 7.085, "b": 12.295, "c": 7.073, "beta": 109.27}, "sites": [["In", "4a", 0, 0.086, 0], ["Ga", "4a", 0.0003, 0.417, -0.0001], ["Ga", "4a", 0.4992, 0.246, -0.0006], ["As", "4a", 0.364, 0.4071, 0.1102], ["As", "4a", 0.3675, 0.2399, 0.6302], ["As", "4a", 0.3918, 0.0817, 0.1321]], "relaxed_in": "r²SCAN+rVV10", "starting_structure": "a calculated one from the Alexandria database"}, "ground_state": {"method": "r²SCAN+rVV10", "program": "our DFT code", "energy_above_hull_meV_per_atom": 11, "magnetic_order": "none"}, "notes_on_the_results": {"notes": ["VASP then ran HSE06 on two of the defect's structures and on the perfect cell, with the atoms held. Those are the states that were stable in r²SCAN or might become so, and the hybrid hasn't tested any other charge. The valence-band top is the perfect cell's highest level, moved by r²SCAN's step from its k-point to the true top, and the gap of 1.0 eV is HSE06's by our DFT code.", "As the Fermi level rises through the gap, the defect's charge goes from +1 to 0. (+1/0) is shallow: no deeper state of its electron was found, and a hydrogen-like model with a calculated band mass of 0.063 free-electron masses binds it by under 0.01 eV. No negative state was found to be stable in the gap.", "Counting from the valence-band top, the study from r²SCAN+rVV10's energies, in the same gap, has (+1/0) shallow, under 0.01 eV from the conduction-band bottom by a hydrogen-like model.", "At a charge of +1, it has 4 As at 2.60 to 2.63 Å, where In had 4 As at 2.62 Å.", "The remaining notes are on the crystal's structure and ground state.", "At its size, the gap in r²SCAN+rVV10 is typically 20 to 40% too narrow, by our tests, and can be under half the real one."]}, "run_times": {"this_property": ["Our DFT code, r²SCAN single point, 2 runs (12 atoms): 11 s (36 k-points) and 29 s (135 k-points) on 4 vCPUs (AMD EPYC).", "Our DFT code, r²SCAN single point with band energies (12 atoms, 100 k-points, bands at 150 k-points): 32 s on 16 vCPUs (AMD EPYC).", "Our DFT code, r²SCAN single point with band energies, 2 runs (12 atoms): 19 s (4×4×4 k-mesh, bands at 4 k-points) and 25 s (100 k-points, bands at 5 k-points) on 4 vCPUs (AMD EPYC).", "Our DFT code, HSE06 single point with band energies (12 atoms, 4×4×4 k-mesh, bands at 2 k-points): 3.1 min on 16 vCPUs (AMD EPYC).", "Our DFT code, r²SCAN DFPT Γ-point phonons, permittivity and Born charges with their ground state (12 atoms, 135 k-points, further k-points of its own for the field's response): 3.8 min on 16 vCPUs (AMD EPYC).", "pydefect, finite-size charge corrections, 9 runs: 1 to 3 s each on 4 vCPUs (AMD EPYC), summing to 25 s.", "Its runs, timed or not, include those on the perfect crystal, and the semilocal search for the defect's structures."]}}